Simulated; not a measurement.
{"material": "amorphous SiO₂/largely crystalline HfO₂ with an oxide layer of 50% Ta and 50% Tl", "family": "dipole layers between amorphous silica and largely crystalline hafnia", "design": {"dopant": "Tl", "codopant": "Ta", "share": 50}, "added_cations_1e14_per_cm2": {"Ta": 3.63, "Tl": 3.63}, "method": "Learned potentials made this structure. NEP89 quenched the two films, and PET-MAD relaxed them, and then, with every mass set to 25 u, melted the middle of the stack at 5000 K, held it at 3200 K for 4.5 ps, cooled it to 1400 K in 9 ps and then to 100 K, and relaxed it. r²SCAN at 500 eV (PAW, Γ point, dipole correction) then relaxed it for up to 12 steps, towards 0.12 eV/Å. Atoms tagged 0 stayed where the potentials put them, and those tagged 2 moved as one body. The undoped stacks' and crystalline oxides' values were calculated beforehand in the DFT code, with the same PAW files. A threshold shift is the vacuum step of a blank, which is the same stack with a layer of HfO₂, less this stack's.", "check_against_measurements": "This method missed its check: for six elements, differences between mean shifts were 0.32 V off, where 0.25 was allowed and predicting no change gives 0.44. That supports a large change's direction, and not its size. The other quantities are unchecked. No measured shift was compared for Tl.", "limits": "There is no silicon channel, gate metal or fixed charge, and the layer was put at the interface by hand. The potentials have no explicit long-range electrostatics. PET-MAD's energies favour large dipoles more than r²SCAN's do, so it probably exaggerates differences between layers. The slab's free faces can set its gap. The melt's height is fixed by an assumed volume for each oxide, which the added thickness mostly repeats.", "note": "This is one small glass. Its step scatters from glass to glass by 0.6 to 1.2 V, depending on the layer, so only the mean of many is a prediction. A state's shares are as the DFT code divides it among the atoms, and another division would give other shares.", "zero_of_the_shifts": "The blank only adds HfO₂ to HfO₂, which should shift nothing, yet its vacuum step lies 0.26 ± 0.05 V from that of the stack with no layer, for an unknown cause. So the zero of these shifts is unsure by about that much, and those from the blank were mostly more negative than the measured ones.", "threshold_shift_of_all_cells_V": {"mean": -0.627, "standard_error": 0.073, "cells": 128, "mean_from_the_stack_with_no_layer": -0.362}, "r2SCAN": {"vacuum_step_hafnia_less_silica_eV": -1.483, "slab_gap_eV": 3.508, "highest_filled_state_shares": {"Si": 0.04, "O": 0.68, "Hf": 0.0, "Tl": 0.27, "Ta": 0.0}, "lowest_empty_state_shares": {"Si": 0.0, "O": 0.38, "Hf": 0.11, "Tl": 0.04, "Ta": 0.47}, "threshold_shift_V": -0.369, "largest_force_left_eV_per_angstrom": 0.163, "dopants": {"Ta": {"effective_coordination_number": 4.74, "oxygen_bond_angstrom": 1.924, "share_of_its_oxygens_on_Si": 0.05, "share_of_its_oxygens_on_Hf": 0.79}, "Tl": {"effective_coordination_number": 4.01, "oxygen_bond_angstrom": 2.718, "share_of_its_oxygens_on_Si": 0.29, "share_of_its_oxygens_on_Hf": 0.57}}, "Si_O_Si_bridges": 46, "oxygens_on_one_Si": 4, "O_O_bonds": 0}, "structure_from_the_learned_potentials": {"cell_angstrom": [10.5, 10.5, 29.0], "elements": "Si Si Si O O O O O Si O O O O O O O O O Si O Si O O O Si O O O O O Si O Si O O Si Si O Si Si Si O O O Si O O O Si O O Si O Si Si O O O O O O O O Si O O O Si Si O Si Si Hf O O Hf Hf O Hf O O O O O O Hf O Hf O Hf Hf O O Hf Hf O O O O Hf O O Hf O O O O Hf Hf Hf O Hf O O O O O Hf O O O O O Hf O Hf Hf O Hf O O O Hf O Hf O O O O O Hf O O O O Tl O Ta Ta O Ta O O Tl O O Ta O O O O Tl O Tl", "tags": "10100011001001011011010010101011010110001111011001101101000110010101100012212221222112122222121212221112112111221111212111212122111122222121112111111111111111111111", "positions_angstrom": [[6.343, 7.582, 10.899], [5.356, 6.507, 5.685], [5.483, 1.709, 9.037], [4.18, 5.397, 5.524], [1.628, 4.806, 5.452], [1.114, 8.47, 7.619], [4.82, 2.616, 10.193], [5.795, 4.352, 12.01], [8.049, 5.33, 5.896], [6.78, 2.412, 8.349], [3.275, 3.778, 12.193], [6.089, 2.103, 5.832], [2.906, 4.525, 7.748], [7.464, 5.329, 15.256], [0.042, 10.028, 5.82], [7.817, 3.408, 10.778], [7.184, 6.203, 10.904], [6.75, 5.894, 5.091], [3.009, 5.569, 8.979], [7.311, 8.884, 11.105], [1.043, 8.726, 6.026], [5.585, 7.925, 9.535], [2.514, 9.02, 5.467], [9.442, 9.755, 8.153], [0.58, 1.719, 9.333], [4.476, 9.098, 7.371], [5.181, 7.679, 12.053], [7.927, 3.803, 6.405], [0.986, 10.289, 12.586], [8.487, 1.21, 6.602], [0.461, 4.628, 10.103], [1.678, 0.825, 10.152], [0.017, 8.71, 8.776], [0.297, 4.666, 11.704], [3.513, 2.834, 5.811], [9.878, 4.077, 12.915], [8.678, 2.106, 11.219], [0.571, 7.324, 5.366], [4.574, 1.642, 6.184], [4.758, 7.742, 8.205], [4.441, 3.91, 11.145], [9.615, 1.56, 10.033], [6.037, 0.338, 9.718], [5.426, 10.309, 12.225], [0.358, 5.767, 5.805], [1.034, 3.244, 9.523], [0.736, 9.008, 10.205], [5.62, 6.753, 7.267], [9.351, 6.058, 8.331], [1.601, 5.726, 9.78], [9.472, 4.94, 9.494], [4.083, 9.208, 5.79], [4.159, 5.125, 10.034], [4.395, 9.072, 12.492], [9.804, 0.37, 7.024], [9.587, 7.438, 9.097], [4.896, 7.964, 5.065], [0.142, 5.61, 7.426], [4.504, 1.344, 7.789], [7.72, 0.907, 11.705], [0.934, 0.898, 18.189], [0.369, 1.413, 7.728], [4.37, 0.25, 5.366], [7.314, 4.722, 11.613], [9.456, 5.36, 5.07], [3.097, 9.331, 11.51], [3.315, 7.041, 8.371], [1.648, 9.999, 11.118], [6.628, 10.369, 11.141], [8.207, 6.273, 7.217], [3.06, 4.377, 6.124], [7.349, 2.369, 6.813], [4.231, 9.55, 15.983], [9.726, 5.201, 23.878], [6.23, 8.008, 23.934], [8.093, 10.227, 19.789], [0.98, 9.159, 23.503], [9.728, 10.451, 23.88], [7.977, 3.909, 23.507], [3.954, 0.589, 18.024], [0.978, 7.689, 22.112], [0.976, 5.165, 21.92], [2.727, 5.202, 23.874], [1.836, 5.967, 15.505], [5.788, 8.055, 16.479], [2.728, 1.326, 22.404], [9.69, 9.13, 20.052], [7.98, 9.158, 23.507], [6.225, 2.759, 23.935], [6.227, 1.322, 22.409], [0.978, 3.909, 23.502], [7.976, 2.438, 22.121], [4.575, 3.058, 18.326], [2.729, 6.575, 22.404], [7.845, 5.103, 19.889], [4.486, 10.415, 21.922], [6.251, 6.423, 20.244], [2.729, 8.012, 23.93], [4.483, 5.166, 21.922], [4.478, 3.909, 23.505], [0.472, 8.498, 15.162], [2.755, 3.761, 19.895], [0.865, 10.041, 19.728], [7.979, 7.688, 22.118], [6.342, 3.784, 20.098], [8.027, 0.943, 18.095], [7.977, 5.162, 21.924], [2.934, 7.531, 18.712], [0.868, 4.282, 16.159], [2.625, 2.326, 18.376], [4.481, 7.69, 22.116], [9.726, 1.323, 22.407], [4.735, 8.57, 18.943], [7.42, 5.903, 17.958], [8.658, 3.742, 18.697], [9.551, 3.194, 16.385], [7.977, 10.413, 21.925], [5.967, 1.611, 17.842], [6.227, 5.199, 23.881], [7.339, 8.669, 18.813], [9.693, 1.225, 20.183], [2.581, 9.014, 20.082], [0.976, 10.414, 21.92], [9.737, 2.087, 18.249], [9.731, 8.011, 23.93], [4.202, 10.286, 19.866], [4.482, 9.159, 23.505], [0.976, 2.438, 22.113], [1.104, 5.054, 19.771], [2.975, 8.13, 16.725], [6.098, 0.691, 19.922], [2.409, 3.089, 16.474], [6.229, 6.573, 22.408], [4.479, 2.44, 22.115], [9.727, 6.574, 22.406], [6.228, 10.449, 23.883], [2.729, 10.452, 23.873], [0.75, 3.516, 18.422], [2.726, 2.761, 23.928], [4.544, 6.098, 18.309], [4.616, 4.665, 19.78], [2.666, 1.1, 20.259], [9.728, 2.761, 23.932], [0.951, 8.387, 18.174], [0.22, 4.204, 14.243], [7.778, 1.281, 14.705], [6.783, 3.144, 16.744], [0.907, 7.245, 16.579], [6.13, 7.398, 18.188], [9.77, 5.893, 20.235], [1.005, 10.207, 14.527], [4.156, 8.971, 14.066], [8.437, 4.879, 12.791], [2.438, 5.98, 12.809], [5.699, 0.464, 16.24], [2.71, 6.29, 20.333], [8.098, 4.493, 16.713], [1.67, 5.95, 18.035], [9.954, 5.951, 16.639], [10.242, 0.764, 15.156], [2.58, 0.161, 15.371], [4.461, 4.034, 15.144], [9.54, 2.518, 12.537], [7.666, 7.59, 14.604]]}, "structure_after_r2SCAN": {"cell_angstrom": [10.5, 10.5, 29.0], "elements": "Si Si Si O O O O O Si O O O O O O O O O Si O Si O O O Si O O O O O Si O Si O O Si Si O Si Si Si O O O Si O O O Si O O Si O Si Si O O O O O O O O Si O O O Si Si O Si Si Hf O O Hf Hf O Hf O O O O O O Hf O Hf O Hf Hf O O Hf Hf O O O O Hf O O Hf O O O O Hf Hf Hf O Hf O O O O O Hf O O O O O Hf O Hf Hf O Hf O O O Hf O Hf O O O O O Hf O O O O Tl O Ta Ta O Ta O O Tl O O Ta O O O O Tl O Tl", "tags": "10100011001001011011010010101011010110001111011001101101000110010101100012212221222112122222121212221112112111221111212111212122111122222121112111111111111111111111", "positions_angstrom": [[6.14, 7.648, 11.022], [5.356, 6.507, 5.685], [5.472, 1.712, 9.03], [4.18, 5.397, 5.524], [1.628, 4.806, 5.452], [1.114, 8.47, 7.619], [4.77, 2.608, 10.159], [5.573, 4.281, 12.081], [8.049, 5.33, 5.896], [6.78, 2.412, 8.349], [2.996, 3.726, 11.957], [6.089, 2.103, 5.832], [2.906, 4.525, 7.748], [6.65, 5.568, 15.17], [0.042, 10.028, 5.82], [7.614, 3.495, 10.761], [6.935, 6.25, 11.118], [6.75, 5.894, 5.091], [2.981, 5.577, 8.977], [7.138, 8.923, 11.243], [1.043, 8.726, 6.026], [5.518, 7.924, 9.576], [2.514, 9.02, 5.467], [9.442, 9.755, 8.153], [0.421, 1.79, 9.324], [4.476, 9.098, 7.371], [4.92, 7.849, 12.116], [7.927, 3.803, 6.405], [0.569, 10.315, 12.513], [8.487, 1.21, 6.602], [0.396, 4.693, 10.159], [1.451, 0.895, 10.2], [0.017, 8.71, 8.776], [0.141, 4.852, 11.751], [3.513, 2.834, 5.811], [9.701, 4.106, 12.869], [8.518, 2.19, 11.108], [0.571, 7.324, 5.366], [4.574, 1.642, 6.184], [4.758, 7.742, 8.205], [4.295, 3.874, 11.094], [9.384, 1.653, 9.861], [5.976, 0.332, 9.73], [5.283, 10.444, 12.268], [0.358, 5.767, 5.805], [0.909, 3.291, 9.58], [0.7, 8.992, 10.203], [5.62, 6.753, 7.267], [9.351, 6.058, 8.331], [1.577, 5.738, 9.796], [9.414, 4.956, 9.5], [4.083, 9.208, 5.79], [4.146, 5.134, 10.012], [4.17, 9.276, 12.544], [9.804, 0.37, 7.024], [9.585, 7.439, 9.087], [4.896, 7.964, 5.065], [0.142, 5.61, 7.426], [4.504, 1.344, 7.789], [7.608, 0.986, 11.692], [0.064, 1.123, 18.144], [0.369, 1.413, 7.728], [4.37, 0.25, 5.366], [7.076, 4.724, 11.705], [9.456, 5.36, 5.07], [2.898, 9.547, 11.569], [3.315, 7.041, 8.371], [1.423, 10.081, 11.15], [6.506, 10.427, 11.194], [8.207, 6.273, 7.217], [3.06, 4.377, 6.124], [7.349, 2.369, 6.813], [3.474, 9.784, 15.992], [8.827, 5.421, 23.841], [5.33, 8.228, 23.896], [7.22, 10.489, 19.765], [0.081, 9.379, 23.465], [8.829, 10.671, 23.842], [7.078, 4.128, 23.47], [3.107, 0.83, 17.996], [0.079, 7.909, 22.075], [0.077, 5.384, 21.883], [1.828, 5.421, 23.837], [0.994, 6.24, 15.495], [4.958, 8.226, 16.493], [1.829, 1.545, 22.367], [8.8, 9.366, 20.012], [7.081, 9.378, 23.47], [5.326, 2.978, 23.897], [5.328, 1.542, 22.372], [0.078, 4.129, 23.465], [7.076, 2.657, 22.083], [3.724, 3.311, 18.32], [1.83, 6.795, 22.367], [6.985, 5.326, 19.84], [3.587, 10.634, 21.884], [5.352, 6.644, 20.198], [1.83, 8.231, 23.892], [3.584, 5.385, 21.885], [3.579, 4.128, 23.467], [-0.41, 8.753, 15.113], [1.892, 3.997, 19.9], [-0.019, 10.258, 19.68], [7.08, 7.908, 22.081], [5.486, 4.014, 20.066], [7.164, 1.198, 18.072], [7.078, 5.382, 21.887], [2.035, 7.762, 18.656], [0.121, 4.518, 16.201], [1.773, 2.548, 18.398], [3.581, 7.909, 22.079], [8.827, 1.542, 22.37], [3.847, 8.783, 18.913], [6.558, 6.134, 17.909], [7.845, 3.994, 18.666], [8.764, 3.456, 16.333], [7.078, 10.632, 21.887], [5.141, 1.879, 17.816], [5.328, 5.419, 23.844], [6.464, 8.912, 18.819], [8.819, 1.457, 20.144], [1.702, 9.25, 20.029], [0.077, 10.634, 21.883], [8.88, 2.323, 18.202], [8.832, 8.23, 23.893], [3.33, 10.509, 19.825], [3.582, 9.379, 23.468], [0.077, 2.658, 22.076], [0.225, 5.283, 19.745], [2.13, 8.359, 16.684], [5.224, 0.931, 19.905], [1.644, 3.362, 16.551], [5.33, 6.792, 22.371], [3.579, 2.659, 22.078], [8.828, 6.794, 22.369], [5.329, 10.669, 23.846], [1.83, 10.671, 23.836], [-0.101, 3.718, 18.446], [1.827, 2.981, 23.891], [3.658, 6.291, 18.255], [3.745, 4.887, 19.77], [1.789, 1.316, 20.231], [8.829, 2.98, 23.894], [0.082, 8.609, 18.132], [-0.07, 4.15, 14.257], [6.942, 1.702, 14.566], [5.986, 3.425, 16.749], [0.03, 7.501, 16.502], [5.274, 7.625, 18.223], [8.889, 6.131, 20.209], [0.26, 10.396, 14.407], [3.816, 9.24, 14.097], [8.206, 4.797, 12.88], [2.39, 5.86, 12.829], [4.933, 0.688, 16.256], [1.814, 6.527, 20.291], [7.322, 4.787, 16.636], [0.775, 6.156, 17.988], [9.07, 6.203, 16.557], [9.481, 1.026, 14.848], [1.822, 0.293, 15.301], [3.701, 4.926, 15.875], [9.512, 2.588, 12.318], [6.844, 7.915, 14.66]]}, "run_times": ["melt and quench of 2 cells with the learned potential PET-MAD, 64 runs (164 atoms): 2,117 to 5,622 s each on 4 vCPUs (AMD EPYC, Intel Xeon).", "r²SCAN relaxation, 128 runs (164 atoms): 115 to 777 s each on 16 vCPUs (AMD EPYC, Intel Xeon).", "HSE06 single point, 4 runs (164 atoms): 643 to 810 s each on 16 vCPUs (AMD EPYC)."]}